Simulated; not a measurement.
{"formula": "YFe2", "space_group": "Fd-3m", "property": "relaxed structure and ground state", "method": {"name": "vdW-DF3-opt2", "program": "VASP 6.6.1", "in_general": "The crystal is relaxed with density functional theory in VASP, a plane-wave PAW code, using vdW-DF3-opt2, a nonlocal van der Waals functional, with spin. DFT starts from a learned potential's guess (PET-MAD or PET-OMat) where that lies near the starting structure, and from the starting structure too where the guess goes far. A few collinear magnetic orders are tried wherever a moment survives, and the relaxation keeps the starting symmetry unless such an order lowers it. All this is at 0 K, for perfectly ordered crystals, without zero-point energy, spin–orbit coupling or a Hubbard U. VASP gives the energies, forces and stresses, and our own optimiser moves the atoms and the cell, with the stress corrected for the finite cutoff.", "caveats": ["This functional's exchange is a GGA's, which makes a magnetic insulator's gap far too narrow, or closes it. In our test rev-vdW-DF2 gave NiCl₂ 1.0 eV, where HSE06 gave 4.2."]}, "notes": ["This functional's exchange is a GGA's, which makes a magnetic insulator's gap far too narrow, or closes it. In our test rev-vdW-DF2 gave NiCl₂ 1.0 eV, where HSE06 gave 4.2."], "values": {"volume_Å3_per_atom": 15.4, "density_g_per_cm3": 7.21, "formation_energy_eV_per_atom": -0.102, "band_gap_eV": 0.0, "magnetic_order": "ferromagnetic", "net_spin_moment_μB_per_formula_unit": 2.89, "largest_atomic_spin_moment_μB": 1.75}, "structure": {"origin_choice": 2, "cell": {"a": 7.177}, "sites": [["Y", "8a", 0.125, 0.125, 0.125], ["Fe", "16d", 0.5, 0.5, 0.5]], "relaxed_in": "vdW-DF3-opt2", "starting_structure": "a calculated one from the Materials Project", "before_relaxation": {"space_group": "Fd-3m", "origin_choice": 2, "cell": {"a": 7.349}, "sites": [["Y", "8a", 0.125, 0.125, 0.125], ["Fe", "16d", 0.5, 0.5, 0.5]]}}, "notes_on_the_results": {"notes": ["Relaxed YFe₂: space group Fd-3m, 6 atoms in the primitive cell, 15.40 Å³ per atom, 7.21 g/cm³", "Neighbours: Y has 12 Fe at 2.98 Å and 4 Y at 3.11 Å. Fe has 6 Fe at 2.54 Å and 6 Y at 2.98 Å [icosahedron].", "Formation energy: −0.102 eV per atom, from hcp Y (space group P6_3/mmc) and ferromagnetic bcc Fe (space group Im-3m).", "Magnetism: ferromagnetic, with a net moment of 2.89 μB per formula unit (μ₀M = 0.729 T). The moments within atomic spheres, whose radii are about 0.4 of each atom's shortest bond and so grow with it, are Y −0.27, Fe 1.75 μB. The opposed moments on Y are too small to count in the order's name, and over 0.5 μB they would make it ferrimagnetic.", "This is the lowest state found from 11 collinear starts. On the structure relaxed from parallel spins, rougher runs with fewer k-points give the states these energies in meV per Fe, by the share of Fe–Fe pairs that are opposed: parallel, 0; 1/4 at 2.54 Å and half at 4.39 Å, +83; 1/3 at 2.54 Å and 2/3 at 4.39 Å, +104; 2/3 at 2.54 Å and 2/3 at 4.39 Å (1.3 μB on Fe), +158. With each relaxed and with the full k-points, the best other state lies 82 meV per Fe higher. The list leaves out further states, from +181 up.", "Band gap (vdW-DF3-opt2): none, so it is a metal. The density of states at the Fermi level, averaged over about 0.1 eV, is 0.98 per eV per atom. Its spin polarisation is 15%, in favour of the majority spin."]}, "run_times": {"this_calculation": ["VASP, vdW-DF3-opt2 single point, 16 runs: from 40 s (6 atoms, 4×4×4 k-mesh, spin-polarised, light settings) to 9.3 min (12 atoms, 256 k-points, spin-polarised) on 16 vCPUs, summing to 44 min.", "The learned potential PET-OMat, finite-difference Hessian to precondition DFT's relaxation, 2 runs: 9 s (6 atoms) and 10 s (12 atoms) on 4 vCPUs (AMD EPYC).", "VASP, vdW-DF3-opt2 relaxation, 2 runs (spin-polarised): 4.8 min (6 atoms, 6×6×6 k-mesh, 3 steps) and 34 min (12 atoms, 108 k-points, 9 steps) on 16 vCPUs (AMD EPYC).", "VASP, vdW-DF3-opt2 single point with band energies (6 atoms, 8×8×8 k-mesh, bands at 68 k-points, spin-polarised): 3.0 min on 16 vCPUs (Intel Xeon).", "Together these used 23 vCPU-hours."]}}